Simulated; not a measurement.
{"subject": "The resistance of narrow polycrystalline lines, built up from calculated scattering by phonons, walls and grain boundaries", "material": "NiSi", "structure_type": "MnP type", "space_group": "Pnma (62)", "assumed_line": "The line is assumed, and isn't taken from a real process. It fills a rectangular trench twice as deep as it's wide, at 295 K. Any liner covers both sides and the floor, and carries no current. The conductor is pure and fully ordered. Its grains are randomly oriented, each fills the whole section, and they meet on flat boundaries at right angles to the line. Unless stated, a grain is as long as the conductor is wide, and all four walls scatter every electron diffusely. What liner a conductor really needs isn't calculated.", "method": {"phonons": "Plane-wave PAW DFT, in r²SCAN, PBEsol and LAK (the meta-GGA of Lebeda, Aschebrock and Kümmel), of which the first is the main method. Each functional that has a value relaxed the perfect crystal at 0 K, without spin–orbit coupling, and the linearised Boltzmann equation was solved with its harmonic phonons and their couplings. That leaves out thermal expansion, anharmonicity, point defects, and scattering by other electrons or by spins. The program warns that its PAW datasets aren't fitted to LAK, but in five crystals ones made in the run, with relaxed cores, changed that bulk resistivity by under 0.3%.", "walls": "The section was then solved on the bulk's Fermi surface in the relaxation-time approximation, with each state's transport time from the nearest patch of that solution. Resistivities are averaged over 192 orientations, as for long grains in series. Surface states, confinement and changes of width along the line are left out, so a conductor under 5 nm wide gets no value.", "boundaries": "A boundary's specific resistance is from its Landauer transmission at 300 K in the same functional, less the perfect crystals' ballistic resistance, on a structure that r²SCAN relaxed at its own lattice from learned potentials' proposals. The mean is over clean, asymmetric, high-angle boundaries, drawn at random from those that fit a small cell. So it has no twin, low-angle boundary or impurity, unlike a real line's. The search may have missed a boundary's lowest form. All methods share a conductor's boundaries, so their agreement leaves out that sample's error.", "sum": "That mean, divided by the grains' length, is added to the single crystals' resistivity, by Matthiessen's rule. The resistance is that sum divided by the conductor's area inside any liner. Nothing is fitted to a measurement. In a test of that rule, free electrons with four metals' paths were traced through planes of the same transmission in a 12 nm trench. The lines came out about 3 to 13% over the sum if the planes passed all angles alike, most of all copper's, and 8 to 13% under it if they were smooth thin barriers, which reflect more at grazing angles.", "runs": "The table of runs leaves out the boundaries', the faces' and any other conductor's."}, "lab_checks": {"whole_lines": "No whole line was compared with a measurement. Its parts' methods were, on some conductors, and their errors carry over, not necessarily alike in each conductor.", "bulk": "This method missed its lab check. At room temperature the main method differed from the measured phonon-limited resistivities of 10 compounds by a factor of 1.6 on average (7 too low). Studies of one compound can differ by 70%. It differed from 16 less certain values, most of which include defects' resistance, by a factor of 1.9 on average (15 too low).", "diffuse_walls": "This model passed its lab check on elemental metals' films. With diffuse faces the main method differed from 16 measured rises in resistivity of thin single-crystal films, of 6 elemental metals and nearly all from one laboratory, by 39% on average (12 too low), where our limit for passing is 50%, and gave about half of the one magnet's. It differed from 12 less certain values by a factor of 1.5 on average. An earlier study of this model missed a stricter limit on more films. Lines are unchecked. No compound has a firm check.", "elements'_general_boundaries": "This method missed its lab check. As a share of what measured polycrystals show for each boundary crossed, which is itself uncertain by up to twofold, the median resistance of three to five clean general boundaries was about 110% in Al, 30% in Cu and 30% in Ni. Against less certain measurements it was about 110% in Ag, 50% in Au and 90% in Mo. In Zn the search gave too few boundaries to compare. Earlier studies by this method missed too, as real boundaries in bulk metals resisted more than the calculated ones.", "elements'_coincidence_boundaries": "This method missed its lab check. As a share of what measured polycrystals show for each boundary crossed, which is itself uncertain by up to twofold, the median resistance of clean coincidence boundaries was about 90% in Al, 20% in Cu and 20% in Ni. Against less certain measurements it was about 50% in Au and 80% in Mo. Aluminium's coherent twin resisted 9 times as much as in its one measurement, in each of two programs. Earlier studies by this method missed too, as real boundaries in bulk metals resisted more than the calculated ones.", "compounds'_boundaries": "We found no usable measurement of the resistance of a boundary or fault in such a compound. On elemental metals' clean boundaries this method missed its lab check, as in earlier studies, since real polycrystals resisted up to several times as much."}, "our_tests": "In r²SCAN, this crystal's films and square lines of 5 to 20 nm on the Cartesian axes differ by up to 2.9% between the relaxation-time approximation and a fuller solution.", "doubts": ["Some of these results are doubtful; see the notes after them."], "calculated_inputs": {"r²SCAN": {"bulk_resistivity_averaged_over_directions_uOhm_cm": 9.15, "bulk's_current_weighted_mean_free_path_nm": {"along a": 13.0, "along b": 14.7, "along c": 16.1}, "boundaries_calculated": 14, "their_mean_specific_resistance_fOhm_m2": 2.14, "its_standard_error_percent": 4.2, "their_least_and_most_fOhm_m2": [1.58, 2.87]}, "PBEsol": {"bulk_resistivity_averaged_over_directions_uOhm_cm": 8.66, "bulk's_current_weighted_mean_free_path_nm": {"along a": 13.7, "along b": 15.6, "along c": 17.1}, "boundaries_calculated": 14, "their_mean_specific_resistance_fOhm_m2": 2.06, "its_standard_error_percent": 4.3, "their_least_and_most_fOhm_m2": [1.5, 2.78]}, "LAK": {"bulk_resistivity_averaged_over_directions_uOhm_cm": 10.3, "bulk's_current_weighted_mean_free_path_nm": {"along a": 11.7, "along b": 13.0, "along c": 14.6}, "boundaries_calculated": 14, "their_mean_specific_resistance_fOhm_m2": 2.21, "its_standard_error_percent": 4.1, "their_least_and_most_fOhm_m2": [1.66, 2.93]}}, "trench_widths_nm": [6, 8, 10, 12, 15, 20, 30, 50], "resistivity_with_no_liner_in_r²SCAN_by_width_uOhm_cm": {"phonons": 9.15, "walls": [15.7, 11.7, 9.29, 7.68, 6.07, 4.47, 2.88, 1.66], "boundaries": [35.7, 26.8, 21.4, 17.8, 14.3, 10.7, 7.14, 4.28], "whole": [60.5, 47.6, 39.8, 34.7, 29.5, 24.3, 19.2, 15.1]}, "resistance_by_width_Ohm_per_um": {"with no liner": {"r²SCAN": [8400, 3720, 1990, 1200, 655, 304, 106, 30.2], "PBEsol": [8140, 3600, 1930, 1160, 633, 293, 102, 28.9], "LAK": [8730, 3880, 2090, 1260, 692, 323, 114, 32.8]}, "with a 0.5 nm liner": {"r²SCAN": [12200, 4850, 2450, 1420, 747, 334, 113, 31.2], "PBEsol": [11800, 4700, 2370, 1380, 721, 322, 109, 29.8], "LAK": [12600, 5060, 2560, 1500, 787, 354, 121, 33.9]}, "with a 1 nm liner": {"r²SCAN": [null, 6600, 3090, 1710, 860, 369, 120, 32.2], "PBEsol": [null, 6390, 2990, 1660, 831, 356, 115, 30.9], "LAK": [null, 6860, 3220, 1800, 905, 391, 129, 35.0]}, "with a 2 nm liner": {"r²SCAN": [null, null, 5430, 2640, 1180, 459, 137, 34.6], "PBEsol": [null, null, 5250, 2550, 1140, 442, 132, 33.1], "LAK": [null, null, 5650, 2760, 1240, 485, 146, 37.5]}}, "in_a_12_nm_trench_with_a_1_nm_liner": {"resistance_by_the_grains'_length_Ohm_per_um": {"a third of the conductor's width": {"r²SCAN": 3580, "PBEsol": 3450, "LAK": 3720}, "the conductor's width": {"r²SCAN": 1710, "PBEsol": 1660, "LAK": 1800}, "three times the conductor's width": {"r²SCAN": 1090, "PBEsol": 1060, "LAK": 1160}, "endless": {"r²SCAN": 783, "PBEsol": 763, "LAK": 835}}, "range_across_methods_at_the_usual_length_as_percent_of_their_mean": 8.0}, "in_a_12_nm_trench_with_calculated_walls": {"method": "DFT gave the Bloch states' reflections at one face under a thin layer, which a learned potential quenched and DFT relaxed, and from those the share of their drift that a thick film loses there (1 for a diffuse face). One minus that is taken as Fuchs' specularity on all four walls of every grain, whatever their orientations, and a loss over 1 is extrapolated. That is only a rough guide, above all where the conductor is narrower than its mean free path.", "lab_check": "This method missed its lab check. The main method differed from 14 measured rises in resistivity of thin single-crystal films, of 6 elemental metals, by a factor of 1.8 on average (all too low), with a guessed roughness or cover and the other face diffuse. In the one magnet it was over fourfold too low. It differed from 12 measured effects of covering or roughening a face by a factor of 2.0 on average, and on differences between one metal's covers did hardly better than predicting none. Nearly all of those measurements are from one laboratory. No compound has a firm check. Earlier calculations of scattering at faces missed too.", "walls": [{"face": "NiSi(010), under a thin quenched layer of TiN", "trench_has": "a 1 nm liner", "note": "That face's own record has a doubt.", "r²SCAN": {"drift_lost": 0.91, "in_each_sample": [0.96, 0.86], "whole_line's_resistance_against_that_with_diffuse_walls_percent": -3}, "PBEsol": {"drift_lost": 0.92, "in_each_sample": [0.96, 0.87], "whole_line's_resistance_against_that_with_diffuse_walls_percent": -2}, "LAK": {"drift_lost": 0.9, "in_each_sample": [0.96, 0.85], "whole_line's_resistance_against_that_with_diffuse_walls_percent": -2}}, {"face": "NiSi(010), under a thin quenched layer of TaN", "trench_has": "a 1 nm liner", "r²SCAN": {"drift_lost": 0.92, "in_each_sample": [1.0, 0.83], "whole_line's_resistance_against_that_with_diffuse_walls_percent": -2}, "PBEsol": {"drift_lost": 0.92, "in_each_sample": [1.0, 0.84], "whole_line's_resistance_against_that_with_diffuse_walls_percent": -2}, "LAK": {"drift_lost": 0.91, "in_each_sample": [1.0, 0.82], "whole_line's_resistance_against_that_with_diffuse_walls_percent": -2}}]}, "against_copper": {"about": "Copper's line is calculated likewise, in the same trench and functional, from 24 boundaries. Where a ratio stays near 1, a small error moves the widths a long way. Copper's calculated boundaries resist several times less than measured polycrystals imply, and some other metals' came nearer, so a comparison may well favour copper. An equal error in two conductors wouldn't cancel.", "with no liner, against copper with a 2 nm liner, in trenches of 9 to 50 nm": {"resistance_over_copper's_in_r²SCAN_by_width": [null, null, 1.84, 2.27, 2.74, 3.28, 3.89, 4.47], "trench_widths_at_which_it_resists_less_nm": {"r²SCAN": "none", "PBEsol": "none", "LAK": "none"}, "those_in_r²SCAN_if_boundaries_resisted_three_times_as_much": {"in both": "none", "in copper alone": "none"}}, "with a 0.5 nm liner, against copper with a 2 nm liner, in trenches of 9 to 50 nm": {"resistance_over_copper's_in_r²SCAN_by_width": [null, null, 2.27, 2.69, 3.13, 3.6, 4.13, 4.62], "trench_widths_at_which_it_resists_less_nm": {"r²SCAN": "none", "PBEsol": "none", "LAK": "none"}, "those_in_r²SCAN_if_boundaries_resisted_three_times_as_much": {"in both": "none", "in copper alone": "none"}}, "with a 1 nm liner, against copper with a 2 nm liner, in trenches of 9 to 50 nm": {"resistance_over_copper's_in_r²SCAN_by_width": [null, null, 2.86, 3.23, 3.6, 3.98, 4.39, 4.78], "trench_widths_at_which_it_resists_less_nm": {"r²SCAN": "none", "PBEsol": "none", "LAK": "none"}, "those_in_r²SCAN_if_boundaries_resisted_three_times_as_much": {"in both": "none", "in copper alone": "none"}}, "with no liner, against copper with a 1 nm liner, in trenches of 7 to 50 nm": {"resistance_over_copper's_in_r²SCAN_by_width": [null, 2.77, 3.15, 3.43, 3.72, 4.05, 4.42, 4.79], "trench_widths_at_which_it_resists_less_nm": {"r²SCAN": "none", "PBEsol": "none", "LAK": "none"}, "those_in_r²SCAN_if_boundaries_resisted_three_times_as_much": {"in both": "none", "in copper alone": "none"}}, "with a 1 nm liner, against copper with a 1 nm liner, in trenches of 7 to 50 nm": {"resistance_over_copper's_in_r²SCAN_by_width": [null, 4.91, 4.89, 4.88, 4.89, 4.92, 4.99, 5.12], "trench_widths_at_which_it_resists_less_nm": {"r²SCAN": "none", "PBEsol": "none", "LAK": "none"}, "those_in_r²SCAN_if_boundaries_resisted_three_times_as_much": {"in both": "none", "in copper alone": "none"}}}, "conventional_cell_by_method": {"r²SCAN": {"a_A": 5.111, "b_A": 3.3447, "c_A": 5.5689}, "PBEsol": {"a_A": 5.1007, "b_A": 3.3578, "c_A": 5.5126}, "LAK": {"a_A": 5.1613, "b_A": 3.3475, "c_A": 5.6454}}, "primitive_cell_in_r²SCAN": {"vectors_A": [[5.111, 0.0, 0.0], [0.0, 3.3447, 0.0], [0.0, 0.0, 5.5689]], "fractional_sites": [["Ni", 0.0077, 0.25, 0.6889], ["Ni", 0.4923, 0.75, 0.1889], ["Ni", 0.9923, 0.75, 0.3111], ["Ni", 0.5077, 0.25, 0.8111], ["Si", 0.1788, 0.25, 0.0834], ["Si", 0.3212, 0.75, 0.5834], ["Si", 0.8212, 0.75, 0.9166], ["Si", 0.6788, 0.25, 0.4166]]}, "notes_on_the_results": {"doubts": ["At 12 of its 14 boundaries, in one method or more, a crystal's potential in the slab strays from its bulk's by over 0.15 eV somewhere, so the slab may be too short.", "At 3 of its 14 boundaries the cell's grains are distorted to their middles, so a longer cell may give another value."]}, "run_times": ["r²SCAN relaxation of the crystal, with a search for lower electronic states, in the DFT code (8 atoms): 132 s on 16 vCPUs (AMD EPYC).", "PBEsol relaxation of the crystal, with a search for lower electronic states, in the DFT code (8 atoms): 44 s on 32 vCPUs (AMD EPYC).", "LAK relaxation of the crystal, with a search for lower electronic states, in the DFT code (8 atoms): 110 s on 32 vCPUs (AMD EPYC).", "r²SCAN phonons and phonon-limited resistivity, in the DFT code (8 atoms): 1,352 s on 32 vCPUs (AMD EPYC).", "PBEsol phonons and phonon-limited resistivity, in the DFT code (8 atoms): 830 s on 32 vCPUs (AMD EPYC).", "LAK phonons and phonon-limited resistivity, in the DFT code (8 atoms): 1,933 s on 32 vCPUs (AMD EPYC)."]}